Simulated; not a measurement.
{"defect": "a dangling bond on Si, backed by two Si and one O", "passivant": "P in place of the Si", "place": "0.8 Å into the Si₀.₇₅Ge₀.₂₅ from interface 2, strained Si₀.₇₅Ge₀.₂₅(001) under SiO₂", "stack": "SiO₂ on strained Si₀.₇₅Ge₀.₂₅(001)", "series": ["one dangling bond's passivants (at H111, a dangling bond on Si, backed by two Si and one O) in a stack of SiO₂ on strained Si₀.₇₅Ge₀.₂₅(001), by the passivant", "P in place of the Si on the dangling bonds in a stack of SiO₂ on strained Si₀.₇₅Ge₀.₂₅(001)", "P in place of the X (X is the site's own atom), at the dangling bond that H111 leaves in a stack of SiO₂ on Si(001) (model 3), and in stacks of the same bonding, by the channel's share of Ge"], "model": "The clean cell has 208 atoms and is 10.9 × 10.9 Å in the plane. It repeats 18 Å of Si₀.₇₅Ge₀.₂₅ and 12 Å of amorphous SiO₂, with no vacuum. In the plane the Si₀.₇₅Ge₀.₂₅ has r²SCAN's lattice constant of Si (a = 5.444 Å). The alloy is ordered, but its atoms that bond to the film's anions are all Si, and so are those that bear H. Its band edges are those of a 16-atom cell of another order, which in r²SCAN lay within 0.06 eV (about 10% of the gap) of the mean of six random 64-atom ones. The film is one small, fully bonded network of about 2.2 g/cm³, which stands in for the glass. The channel's atoms with one, two and three bonds to O number 2, 5 and 2 at interface 1, and 2, 5 and 0 at interface 2. The cell has the bonds of a model of SiO₂ on Si(001). That is one of 48 networks that were annealed by switching bonds under a model of springs, with six H atoms on chosen sorts of site. The learned potential PET-MAD relaxed the lowest, and r²SCAN chose among eight for a low energy, a clean gap, a small field in the channel and a usual density. The cell was aged until 47 anneals and pushes with PET-MAD proposed nothing that r²SCAN put 0.01 eV lower. r²SCAN then relaxed its atoms and its period. A real interface has many local structures, and this is only one. The disorder of so small a cell leaves a built-in field of about 0.5 V/nm in the film, in HSE06, which shifts its levels with depth. The alloy's order has two planes of pure Si and two of half Ge in turn, which a trend with depth will follow. The three planes beside interface 2 have no Ge.", "method": "Plane-wave PAW DFT in our DFT code, with waves that fade out about a cutoff of 510 eV and end at 561, the one k-point (¼, ¼, ¼) and 0.01 eV of Gaussian smearing. The meta-GGA r²SCAN and the screened hybrid HSE06 each relaxed all the atoms, at a fixed lattice. The learned potential PET-MAD, which knows no charge, relaxed 11 starts of the bare defect and 15 with the passivant, and proposed their forms. Rough neutral single points, and then the relaxed states' orbitals, suggested which charges could be stable with the Fermi level between about -1.6 and 2.5 eV on HSE06's scale below. No charge past ±4 was tried, nor past ±2 in a cell that differs from the clean one only by an O atom or an added H. r²SCAN relaxed the likeliest forms, and any that were built by rule, with the charge +1, 0 or −1 when bare and 0, −1 or −2 with the passivant. HSE06 relaxed the lowest of them, and further starts. Each charge's lowest state was then solved again with a free spin and a search for lower electronic states. A charge counts only if it stays at the defect, and its periodic images are removed by this study's own solution of Komsa and Pasquarello's model for layered dielectrics. The single points are only of the charges that HSE06 holds. So small a cell can't show a shallow level. A layer's band edges are calculated apart, in the same functional on a k-mesh, and lined up by the potential at its inner atoms. They are the bulk material's, and lack a thin layer's confinement, though a monolayer's are those of the lone sheet. A crystal's have r²SCAN's shift from spin–orbit coupling, which nothing else has, and a glass's lie in the tails of its bands. No energy has vibrations or temperature.", "known_errors": "Against 10 measured activation energies of H₂'s reaction with dangling bonds and of the H's loss, with zero-point terms, HSE06 was 0.35 eV off on average (16% of their size). That missed our marks, but beat predicting no change between like cases. The others' mean misses were: HISS 0.36 eV (17%), r²SCAN 0.39 eV (18%). At the Si and Ge of a channel, its barriers counted from H₂ in the gas were on average 0.33 eV too low (21%), and its energies to free an H atom 0.48 eV too high (18%). Some of the measured barriers count from H₂ dissolved in the oxide, which could move that first error by 0.1 eV (6%) either way. Those are all in Si, SiGe, SiC or SiO₂, and no other material's, passivant's or step's energy was checked. r²SCAN's anharmonic X–H stretches were on average 2.6% from 12 measured ones, some of them on free surfaces. That failed our check, as it did no better between like cases than predicting no change. Against 10 measured levels of dangling bonds at Si and SiC under SiO₂, HSE06 was 0.58 eV off on average (28% of the gap). That failed our check, as it did no better between like cases than predicting no change. On Si its +1/0 levels were on average 0.31 eV too low (28%), and its 0/−1 levels 0.13 eV too high (12%). On SiC those of a C adatom over a second-layer C, which may not be the measured centre, were 2.01 eV too high (62%). Against 46 measured levels of main-group defects in bulk crystals, placed in the middle of such stacks' channels, HSE06 gave a value for 43, and was 0.13 eV off on average (7% of the gap). That missed our marks, but beat predicting no change between like cases. Against 24 measured levels of transition metals placed likewise, HSE06 was 0.18 eV off on average (13% of the gap). That passed our check. Against 9 measured levels in insulators, which are less surely assigned, HSE06 gave a value for 7, and was 0.54 eV off on average (8% of the insulator's calculated gap), mostly too low. That missed our marks, but beat predicting no change between like cases. Against 36 measured valence offsets at insulators, HSE06 was 0.73 eV off on average (36% of their size), mostly too low. That missed our marks, but beat predicting no change between like cases. HSE06's isotropic hyperfine couplings were a median of 22% from 9 measured ones. That missed our marks, but beat predicting no change between like cases. A 4×4 k-mesh moved r²SCAN's formation energies of seven defects by up to 0.03 eV (about 1%) in a stack on Si that is 12 Å wide, and a Si vacancy's by 0.18 eV (about 5%) in one of 11 Å. The search for forms had one round unless the method says two, and it can miss a lower one, above all in a glass. After one round, a harder search put some charge over 0.1 eV lower in r²SCAN in 18 of 70 random defects, by 0.55 eV on average (19% of those formation energies) and up to 1.3. After two, a third round did so in 8 of 50 others, by 0.47 eV on average (23% of those formation energies) and up to 1.0. A state with fewer than two unpaired electrons had our DFT code's light search for lower electronic states, and its standard one lowered none of 180 such states. In 139 defects, VASP's r²SCAN levels on the same structures differed by 0.02 eV on average (0.8% of the first layer's HSE06 gap). In 73 cases drawn at random, a wider search from another seed found a passivated form over 0.1 eV lower in r²SCAN for 21, by up to 3.44 eV (74% of its binding energy). In 69 cases, VASP's r²SCAN binding energy on the same structures differed by 0.03 eV on average (0.5%).", "notes": ["Bare: At a level outside the gap of Si₀.₇₅Ge₀.₂₅, one of the two charges would in time give its carrier to those bands. It stays at the defect here, since this thin cell's gap is wider or its own atoms hold it.", "With the passivant: Other charges were tried only in r²SCAN, which gave none that HSE06 took up. This cell can't show a shallow level."], "conventions": "Edges, levels and orbitals count from each functional's own valence edge of Si₀.₇₅Ge₀.₂₅, where that layer comes nearest to the bare defect. A built-in field makes that edge vary with depth, which moves any energy that changes the charge. A binding energy is what it takes to remove the passivant, and a reaction energy is negative where passivation gives energy off. A solid element has its r²SCAN structure, a dense k-mesh, and no spin unless it's Cr, Mn, Fe, Co or Ni. An energy at an edge or at mid-gap has the Fermi level there in Si₀.₇₅Ge₀.₂₅, and each defect in its lowest held charge. Atoms keep their numbers in the clean stack, added ones follow those, and z runs across the layers. Each near atom is at its periodic image nearest the defect, so a bond may cross the cell's edge. An IAO charge is an atom's charge in our DFT code's intrinsic atomic orbitals.", "band_edges_eV": {"HSE06": {"Si₀.₇₅Ge₀.₂₅": {"valence": 0.0, "conduction": 0.91}, "amorphous SiO₂": {"valence": -4.39, "conduction": 3.08}}, "HISS": {"Si₀.₇₅Ge₀.₂₅": {"valence": 0.0, "conduction": 1.17}, "amorphous SiO₂": {"valence": -4.91, "conduction": 3.64}}, "TASK": {"Si₀.₇₅Ge₀.₂₅": {"valence": 0.0, "conduction": 0.84}, "amorphous SiO₂": {"valence": -4.13, "conduction": 4.37}}, "r²SCAN": {"Si₀.₇₅Ge₀.₂₅": {"valence": 0.0, "conduction": 0.57}, "amorphous SiO₂": {"valence": -3.77, "conduction": 2.59}}, "G₀W₀ from HSE06, in the bulk crystal, on HSE06's scale, with no like correction to the defect's levels": {"known_error": "G₀W₀'s edges aren't shown to be better than the hybrids'. It has no vertex terms or vibrations, its gap of Si is 1.41 eV, or 26% over the 1.12 measured at room temperature, and a start from r²SCAN made seven crystals' gaps 6 to 15% narrower.", "Si₀.₇₅Ge₀.₂₅": {"valence": -0.55, "conduction": 0.63}}}, "reaction_energy_at_mid-gap_eV": {"exchanging atoms with black P and Si": {"HSE06": -0.27, "HISS": -0.2, "r²SCAN": -0.2}}, "effect on the gap of Si₀.₇₅Ge₀.₂₅": {"bare, it has a deep level in the gap; with the passivant, it is neutral across the gap": ["HSE06", "HISS", "r²SCAN"]}, "lowest_held_charges_as_the_Fermi_level_rises_through_that_gap": {"bare": {"HSE06": ["+1", "0"], "HISS": ["+1", "0"], "TASK": ["+1", "0"], "r²SCAN": ["+1", "0"]}, "passivated": {"HSE06": ["0"], "HISS": ["0"], "r²SCAN": ["0"]}}, "charge_transition_levels_eV": {"bare": {"+1/0": {"HSE06": 0.31, "HISS": 0.42, "TASK": 0.11, "r²SCAN": 0.06}, "0/−1": {"HSE06": 1.05, "HISS": 1.46, "TASK": 1.04, "r²SCAN": 0.9}}, "passivated": "No deep level was found."}, "agreement_of_the_functionals": {"all_give_the_reaction_with_the_elements_one_sign": true, "all_give_one_effect_on_the_gap": true}, "bare_at_mid-gap_in_HSE06": [{"charge": "0", "net_spin_moment_mu_B": 1, "atoms": [{"atom": "Si1", "bonds_angstrom": {"O154": 1.634, "Si10": 2.321, "Si9": 2.327}, "bond_angles_degrees": [109.9, 110.3, 117.2], "iao_charge": 0.55, "iao_charge_in_the_clean_stack": 0.69}], "largest_move_of_a_host_atom_angstrom": {"within 5 Å": 0.39, "beyond": 0.07}, "hirshfeld_spins": {"Si1": 0.53}, "hyperfine_couplings_MHz": [{"atom": "Si1", "isotope": "Si-29", "isotropic": -474.5, "principal_values": [-604.9, -411.6, -407.0]}, {"atom": "Si22", "isotope": "Si-29", "isotropic": -43.3, "principal_values": [-53.4, -39.0, -37.5]}, {"atom": "O187", "isotope": "O-17", "isotropic": -42.9, "principal_values": [-51.1, -38.8, -38.7]}, {"atom": "Si9", "isotope": "Si-29", "isotropic": -32.5, "principal_values": [-42.6, -29.0, -25.9]}], "localised_orbitals": [{"eV": -0.06, "spin": "up", "filling": 1.0, "share_on_the_near_atoms": 0.81, "largest_shares": {"Si1": 0.41, "Si9": 0.08, "Si10": 0.07, "O154": 0.06}}], "included_correction_for_periodic_images_eV": 0.0}], "passivated_in_HSE06": [{"charge": "0", "net_spin_moment_mu_B": 0, "atoms": [{"atom": "P209", "bonds_angstrom": {"O154": 1.65, "Si9": 2.308, "Si10": 2.309}, "bond_angles_degrees": [100.7, 101.2, 104.1], "iao_charge": 0.35}], "new_bonds_angstrom": {"Si9–P209": 2.31, "Si10–P209": 2.31, "O154–P209": 1.65}, "largest_move_of_a_host_atom_angstrom": {"within 5 Å": 0.15, "beyond": 0.09}, "included_correction_for_periodic_images_eV": 0.0, "near_atoms_angstrom": {"P209": [0.0, 0.0, 0.0], "O154": [-1.03, -1.13, -0.62], "Si9": [-1.28, 1.16, 1.53], "Si10": [1.29, -1.31, 1.4], "O187": [2.34, 1.64, -0.95], "Si129": [-1.8, -1.59, -1.98], "O178": [1.07, 1.1, -3.21], "O156": [-1.93, 2.9, -0.99], "O189": [-2.48, -0.3, -2.69], "Si6": [-2.84, 2.37, 0.26], "Si133": [2.52, 1.31, -2.52], "Si4": [2.46, -2.92, 0.08], "Si17": [0.08, 2.68, 2.72], "Si18": [2.75, 0.03, 2.72], "Si19": [0.01, -2.72, 2.78], "O199": [-0.81, -2.38, -2.99], "Si22": [-2.67, -0.1, 2.9]}}], "charges_tried_and_not_held_with_the_passivant": {"r²SCAN": {"−1": "an electron lay in the stack's own empty states, wholly or in part", "−2": "an electron lay in the stack's own empty states, wholly or in part"}}, "run_times": ["r²SCAN relaxation in our DFT code, 11 runs (207 to 208 atoms): 37 to 151 s each on 16 vCPUs (AMD EPYC).", "search of the defect's forms with the learned potential PET-MAD, 2 runs (207 atoms): 125 to 157 s each on 16 vCPUs (AMD EPYC).", "r²SCAN single point with a search for lower states in our DFT code, 4 runs (207 to 208 atoms): 79 to 110 s each on 16 vCPUs (AMD EPYC).", "r²SCAN rough single points on the proposed forms in our DFT code, 4 runs (207 atoms): 13 to 173 s each on 16 vCPUs (AMD EPYC, Intel Xeon Platinum 8259CL).", "HSE06 relaxation in our DFT code, 4 runs (207 to 208 atoms): 206 to 392 s each on 16 vCPUs (AMD EPYC).", "HSE06 single point with a search for lower states in our DFT code, 2 runs (207 to 208 atoms): 30 to 34 s each on one H100.", "HSE06 relaxation in our DFT code (207 atoms): 24 s on one H200.", "HSE06 single point with a search for lower states in our DFT code, 3 runs (207 atoms): 31 to 36 s each on one H200.", "HISS single point with a search for lower states in our DFT code, 4 runs (207 to 208 atoms): 46 to 58 s each on one H200.", "TASK single point with a search for lower states in our DFT code, 4 runs (207 to 208 atoms): 87 to 117 s each on 16 vCPUs (AMD EPYC).", "r²SCAN relaxation in our DFT code, 5 runs (207 atoms): 11 to 14 s each on one H100.", "r²SCAN single point with a search for lower states in our DFT code (207 atoms): 11 s on one H100.", "HSE06 relaxation in our DFT code (207 atoms): 15 s on one H100.", "HISS single point with a search for lower states in our DFT code (207 atoms): 45 s on one H100."]}